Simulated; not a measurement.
{"formula": "Ga2TeS4", "space_group": "I4/m", "property": "point defect", "of": {"defect": "N on S's site"}, "method": {"name": "r²SCAN+rVV10 supercell at one k-point, searched from several starting structures in PBEsol, corrected for its size, and set against HSE06's band edges", "program": "VASP 6.6.1, with our DFT code for the band edges and the permittivity, and pydefect 0.10.1 for the correction", "known_error": "Twenty-four acceptors' levels were 0.26 eV from measured ones on average, and mostly too deep, and localised holes were up to 0.8 eV too deep; formation energies were 0.5 eV off for Schottky and Frenkel pairs, nearly all in halides, and a like calculation of neutral oxygen vacancies was 0.8 eV off."}, "notes": ["Charges from +1 to −1 were calculated, in a supercell of 56 atoms whose images lie 11.9 Å apart. There, at one mean-value k-point, away from Γ, VASP relaxed nine defect structures with PBEsol, and then, with r²SCAN+rVV10, the best at each charge that the defect held. A relaxation stops, often at its first step in the second functional, once it is predicted to gain under 4 meV more in the first or 8 meV in the second, and that gain is counted. One that runs out of steps may have up to 50 meV left. The size correction (after Kumagai and Oba) uses a static permittivity of 8 to 21 by axis.", "N₂ is taken as no richer than at 1000 K and 1 bar, and all else is at 0 K.", "The remaining notes are on the crystal's structure and ground state.", "The gap in r²SCAN+rVV10 is typically 20 to 30% too narrow, by our tests."], "caution": "Some of these results are doubtful; see the notes after them.", "values": {"host_band_gap_eV": 2.59, "stable_charges": [0, -1], "further_charges_may_be_stable": true, "transition_levels": [{"charges": "0/-1", "above_valence_band_eV": 0.67, "below_conduction_band_eV": 1.92, "kind": "hole localised at the defect"}], "formation_energy_with_fermi_level_at_valence_band_top_eV": {"+1": 3.25, "0": 3.15, "-1": 3.83}, "formation_energy_with_fermi_level_in_mid_gap_eV": 2.53, "growth_for_these_energies": {"favours_the_defect": "most", "chemical_potentials_from_elements_at_0_K_eV": {"N": -1.03, "S": 0.0}, "in_equilibrium_with": ["the phases into which the crystal would decompose, in its place", "N₂ gas at 1000 K and 1 bar", "elemental S"]}, "unpaired_electrons": {"0": 1, "-1": 0}, "capture_of_a_carrier": {"charge_before": 0, "captures": "electron", "zero_phonon_line_eV": 1.92, "relaxation_energy_eV": 0.42, "mean_phonon_energy_meV": 41, "huang_rhys_factor": 10.2, "classical_barrier_to_nonradiative_capture_eV": 1.35, "emission_peak_if_radiative_eV": 1.5, "emission_width_at_300_K_eV": 0.38}}, "structure": {"cell": {"a": 7.246, "c": 6.138}, "sites": [["Ga", "4d", 0, 0.5, 0.25], ["Te", "2a", 0, 0, 0], ["S", "8h", 0.1662, 0.333, 0]], "relaxed_in": "r²SCAN+rVV10", "starting_structure": "a calculated one from the Alexandria database"}, "ground_state": {"method": "r²SCAN+rVV10", "program": "our DFT code", "energy_above_hull_meV_per_atom": 8, "magnetic_order": "none"}, "notes_on_the_results": {"notes": ["Aligned by the mean electrostatic potential, HSE06's valence-band top lies 0.35 eV below r²SCAN+rVV10's, and its conduction-band bottom 0.20 eV above r²SCAN+rVV10's, whose gap is 2.03 eV with the supercell's settings. These values leave out spin–orbit coupling, which hardly changes the ground state's gap. Unless it is said below, a deep level stays put while those edges move, so its depth changes by that edge's shift.", "At the level (0/−1) the hole is localised on a single Te (one with 1 N and 2 S neighbours). Its energy is taken from the orbital that it empties, in the distorted cell with that orbital filled, since r²SCAN would spread it out, and moves with the valence-band top from r²SCAN to HSE06. It isn't known whether the defect can turn positive, since no starting structure put a second hole into the first one's distortion.", "At a charge of −1, it has 2 Ga at 1.91 Å and 1 Te at 2.05 Å, where S had 2 Ga at 2.30 Å and 1 Te at 2.70 Å, and lies 0.5 Å off the site. At a charge of 0 the defect has the localised hole. 59% of its orbital is on one Te, with 7% on one N nearby. The Te's bond to N, of 2.05 Å, shortens by 0.07 Å, and its 2 bonds to S, of 2.70 to 2.80 Å, hardly change. The Te moves 0.26 Å out of the plane of those three.", "At a charge of +1 it or the atoms near it can rearrange, but the best such structure that was found misses being stable by 0.09 eV where it comes nearest: it has 1 Te at 1.96 Å and 2 Ga at 1.97 to 1.99 Å, where S had 2 Ga at 2.30 Å and 1 Te at 2.70 Å, and lies 0.6 Å off the site, and one Te atom has moved 0.9 Å off its site.", "These energies put the crystal 8 meV per atom above its competing phases of other formulas, which is within the functional's error, so it is taken as level with them, which narrows the chemical potentials' range or fixes them.", "At a charge of 0 the defect can capture an electron from the conduction-band bottom, which frees 1.92 eV. The atoms then move, by 3.4 amu^½ Å in mass-weighted distance, and give 0.42 eV to phonons, so the emission peaks at 1.50 eV. Of that relaxation, 0.13 eV is the correction for the cell's size, mostly for the ions' polarisation beyond it. The motion and its forces are only those within the cell. By the forces that set off that motion, the phonons' mean energy is 41 meV, and so the Huang–Rhys factor is 10. That makes the band 0.31 eV wide at half its height in the cold, and 0.38 eV at 300 K. The two states' parabolas cross 1.4 eV up, which is the classical barrier to capture without light. Any error in HSE06's gap passes into these energies. Stiff modes rule the phonons' mean energy, so the Huang–Rhys factor is a lower bound. The electron is taken from its band's edge, though by this method it first traps itself in this crystal, by 0.43 eV, which would lower the zero-phonon line by as much. In our tests in GaN, this method's emission peaks were 0.15 to 0.9 eV too low.", "Only the nearest neighbours are listed, so longer bonds may be left out. HSE06 often makes so wide a gap too narrow, by a few tenths of an eV or, in the widest, by over 2 eV, so levels may lie further from one edge or both than is given, and one just inside the true gap may be missed. The edges' error also passes into the formation energies of charged states, and of those with a shallow or localised carrier."]}, "run_times": {"this_property": ["Our DFT code, r²SCAN single point, 2 runs (7 atoms): 8 s (4×4×4 k-mesh) and 10 s (256 k-points) on 4 vCPUs (AMD EPYC).", "Our DFT code, r²SCAN single point with band energies, 4 runs (7 atoms, 4×4×4 k-mesh): from 7 s (bands at 36 k-points) to 12 s (bands at 79 k-points) on 4 vCPUs (AMD EPYC), summing to 35 s.", "Our DFT code, HSE06 single point with band energies (7 atoms, 4×4×4 k-mesh, bands at 4 k-points): 46 s on 16 vCPUs (AMD EPYC).", "Our DFT code, r²SCAN single point with band energies (7 atoms, 108 k-points, bands at 4 k-points): 7 s on 4 vCPUs (AMD EPYC).", "Our DFT code, r²SCAN DFPT Γ-point phonons, permittivity and Born charges with their ground state (7 atoms, 96 k-points, further k-points of its own for the field's response): 15 s on 16 vCPUs (AMD EPYC).", "pydefect, finite-size charge corrections, 37 runs: 2 to 5 s each on 4 vCPUs, summing to 2.2 min.", "Its runs, timed or not, include those on the perfect crystal, and any on an element, but not those behind its hull of competing phases."]}}